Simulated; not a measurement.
{"material": "Pm-3m FeCo(110) on Pm-3m LaMg(110)", "family": "joints between two conductors", "design": {"substrate": "LaMg", "film": "FeCo", "fit": 1}, "method": "One abrupt interface between two stoichiometric slabs in vacuum, at 0 K, with the film strained to the substrate. Indices are on the axes of each space group's standard setting. Each crystal was relaxed beforehand in r²SCAN+rVV10 in VASP. The learned potential PET-MAD ranked its faces and endings, and with D3 chose the arrangement, and but for magnetic metals and some other magnets set the film's thinning and inner displacements and each slab's far face, which DFT holds as they are. r²SCAN+rVV10 in our DFT code (PAW, 480 eV, dipole correction) relaxed up to 6 Å on each side of the interface, and the same atoms of each slab alone, for up to three pairs of endings. The values are those of the pair with the highest work of separation less the cost of its two cuts, which is the potential's less what the bare slabs gain in DFT.", "check_against_measurements": {"summary": "The works were compared with published values for 30 pairs. The 6 pairs of solid elements, whose values rest on estimated surface energies, were 0.27 J/m² off (root mean square), but the 24 of a metal on a carbide, nitride or boride, mostly measured as liquid drops and then raised by 28% (the median by which the solid metals' calculated surface energies exceed their liquids' measured surface tensions), were 1.3 J/m² too high on average, and their differences hardly beat predicting none (1.15 against 1.26 J/m²). The work functions of 41 faces, nearly all of elements, were 0.31 eV off, and 0.11 eV too low on average. Works between other compounds, and the distance, are unchecked. About a fifth of the library was added after this comparison: most of its magnets, ordered alloys and semimetals, every crystal of over 24 atoms, and those with Pr, Nd or a noble gas.", "properties": {"work of separation": {"bar": "missed, with an error in a change of 1.18 J/m², against a bar of 0.45 and 1.44 for predicting no change", "least_change_taken_as_resolved": "1.45 J/m²"}, "contact potential": {"bar": "missed, with an error in a change of 0.41 eV, against a bar of 0.30 and 0.82 for predicting no change", "least_change_taken_as_resolved": "0.45 eV"}}}, "warnings": ["Nothing tests how far the two crystals would react in time, or whether this interface could be grown. Other faces, endings or oxygen contents can give very different values."], "substrate": {"formula": "LaMg", "space_group": "Pm-3m", "lattice_lengths_A": [3.963, 3.963, 3.963], "face": "(110)", "cells_in_the_ending": 1, "outer_planes_before_relaxing": "LaMg, LaMg at 2.8 Å", "on_the_relaxed_bare_face": "each element's outermost atom lies at a depth of 0.0 Å for Mg and 0.2 Å for La", "bare_work_function_eV": 3.38}, "film": {"formula": "FeCo", "space_group": "Pm-3m", "lattice_lengths_A": [2.828, 2.828, 2.828], "face": "(110)", "cells_in_the_ending": 1, "outer_planes_before_relaxing": "FeCo, FeCo at 2.0 Å", "on_the_relaxed_bare_face": "each element's outermost atom lies at a depth of 0.0 Å for Fe and 0.1 Å for Co", "note": "The lattice lengths are the unstrained crystal's, and the bare levels the strained film's.", "bare_work_function_eV": 5.04}, "fit": "2 cells of FeCo(110) on 1 of LaMg(110), with [1-10] along [001], in 22.2 Å² and 34 atoms; the film is strained by −0.9% and −0.9% in the plane and +1.0% along its normal", "values": {"work_of_separation_J_per_m2": 2.99, "shortest_distance_across_A": 2.61, "contact_potential_eV": 1.66}, "standard_errors": {}, "definitions": {"work_of_separation_J_per_m2": "The energy to part the interface into two relaxed slabs, with the film still strained.", "shortest_distance_across_A": "The shortest distance between an atom of the substrate and one of the film.", "contact_potential_eV": "The film's work function less the substrate's, on the bare faces that join."}, "search": ["the learned potential PET-MAD, with D3's dispersion, relaxed 32 placings, and has a work of separation of 3.23 J/m² for this one", "LaMg ends, before relaxing and in one cell of its face, in LaMg, LaMg at 2.8 Å", "FeCo ends, before relaxing and in one cell of its face, in FeCo, FeCo at 2.0 Å", "the potential has no spin, and was given Cr in place of Fe and Ni in place of Co", "in the search, ferromagnetic FeCo kept its bulk's structure throughout"], "other_endings": [], "bonding": "shortest distance across 2.61 Å (Fe–La, the film's atom first); contacts within 1.17 times their covalent radii and 0.7 Å of both atoms' shortest: Fe–La 4.5 per nm² at 2.61 Å, Co–Mg 9.0 per nm² at 2.70 Å, Fe–Mg 9.0 per nm² at 2.90 Å", "structure": {"cell_A": [[3.963, 0.0, 0.0], [0.0, 5.605, 0.0], [0.0, 0.0, 38.4]], "symbols": "La Mg La Mg La Mg La Mg La Mg Fe Co Fe Co Fe Co Fe Co Fe Co Fe Co Fe Co Fe Co Fe Co Fe Co Fe Co Fe Co", "substrate_atoms": 10, "positions_from_the_learned_potential_A": [[3.96, 5.6, 7.44], [1.98, 2.79, 7.45], [3.96, 2.8, 10.16], [1.99, 0.0, 10.12], [0.0, 0.0, 12.94], [1.98, 2.8, 12.94], [0.0, 2.81, 15.7], [1.99, 0.01, 15.75], [0.01, 5.57, 18.54], [1.99, 2.77, 18.64], [1.99, 5.57, 30.96], [0.0, 1.37, 30.96], [0.0, 5.57, 28.94], [1.99, 1.37, 28.94], [1.99, 5.57, 26.92], [0.0, 1.37, 26.92], [0.0, 5.57, 24.9], [1.99, 1.37, 24.9], [1.99, 5.57, 22.88], [0.0, 1.37, 22.88], [0.0, 5.57, 20.86], [1.99, 1.37, 20.86], [1.99, 2.77, 30.96], [0.0, 4.17, 30.96], [0.0, 2.77, 28.94], [1.99, 4.17, 28.94], [1.99, 2.77, 26.92], [0.0, 4.17, 26.92], [0.0, 2.77, 24.9], [1.99, 4.17, 24.9], [1.99, 2.77, 22.88], [0.0, 4.17, 22.88], [0.0, 2.77, 20.86], [1.99, 4.17, 20.86]], "relaxed_positions_A": [[3.96, 5.6, 7.44], [1.98, 2.79, 7.45], [3.96, 2.8, 10.16], [1.99, 0.0, 10.12], [0.0, 0.0, 12.94], [1.98, 2.8, 12.94], [-0.0, 2.81, 15.79], [1.98, 0.01, 15.71], [-0.0, 5.58, 18.55], [1.98, 2.78, 18.76], [1.98, 5.58, 31.08], [-0.0, 1.38, 31.08], [-0.0, 5.58, 29.07], [1.98, 1.38, 29.07], [1.98, 5.58, 27.05], [-0.0, 1.38, 27.05], [-0.0, 5.58, 25.04], [1.98, 1.38, 25.04], [1.98, 5.58, 23.04], [-0.0, 1.4, 23.05], [-0.0, 5.58, 21.16], [1.98, 1.35, 21.06], [1.98, 2.78, 31.08], [-0.0, 4.18, 31.08], [-0.0, 2.78, 29.07], [1.98, 4.18, 29.07], [1.98, 2.78, 27.05], [-0.0, 4.18, 27.05], [-0.0, 2.78, 25.05], [1.98, 4.18, 25.04], [1.98, 2.78, 23.0], [-0.0, 4.16, 23.05], [-0.0, 2.78, 20.89], [1.98, 4.21, 21.06]], "largest_force_eV_per_A": 0.031}, "run_times": ["structure search with the learned potential PET-MAD and D3 (34 atoms): 69 s on 16 vCPUs (AMD EPYC).", "r²SCAN+rVV10 relaxation of a slab in our DFT code, 3 runs (10 to 34 atoms): 21 to 1,472 s each on 16 vCPUs (AMD EPYC, Intel Xeon).", "r²SCAN+rVV10 single point of a slab in our DFT code, 3 runs (10 to 34 atoms): 9 to 292 s each on 16 vCPUs (AMD EPYC, Intel Xeon)."]}